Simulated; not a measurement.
{"formula": "La2MgPtO6", "space_group": "P2_1/c", "property": "band gap", "method": {"name": "HSE06, without phonons or spin–orbit coupling, but for the values that name the coupling", "program": "dft", "known_error": "We have no test on such crystals, and in our tests on nine compounds of Pd, Pt or Ir without moments, none an oxide, fluoride or chloride, HSE06 missed the measured gap by 0.3 eV on average, either way."}, "notes": ["If this gap lies between the filled and the empty d levels of Pt, excitations within that shell can absorb light far below it.", "The change that spin–orbit coupling makes to the gap is from HSE06 made self-consistent with it.", "Coordinates of k are in the reciprocal axes of the conventional cell."], "structure": {"cell": {"a": 5.589, "b": 5.642, "c": 9.692, "beta": 125.23}, "sites": [["La", "4e", 0.2589, 0.0414, 0.7498], ["Mg", "2a", 0, 0, 0], ["Pt", "2d", 0.5, 0, 0.5], ["O", "4e", 0.1695, 0.0187, 0.2519], ["O", "4e", 0.2567, 0.7087, 0.0443], ["O", "4e", 0.3372, 0.2129, 0.0446]], "relaxed_in": "r²SCAN", "starting_structure": "a calculated one from the Open Quantum Materials Database"}, "values": {"band_gap_eV": 3.9, "gap_type": "direct", "valence_top_at": "zone-boundary point k = (0.5, 0.5, −0.5)", "conduction_bottom_at": "zone-boundary point k = (0.5, 0.5, −0.5)", "least_direct_gap_eV": 3.9, "band_gap_with_spin_orbit_eV": 3.82, "least_direct_gap_with_spin_orbit_eV": 3.82}, "ground_state": {"method": "r²SCAN", "program": "dft", "energy_above_hull_meV_per_atom": 0, "band_gap_eV": 2.6, "band_gap_with_spin_orbit_eV": 2.51, "magnetic_order": "none"}, "run_times": {"this_property": ["HSE06 single point with band energies, 2 runs (20 atoms, bands at 1 k-point): 18 s (18 k-points) and 24 s (32 k-points) on 16 vCPUs (AMD EPYC).", "HSE06+SOC single point with band energies (20 atoms, 18 k-points, bands at 1 k-point): 79 s on 32 vCPUs (AMD EPYC).", "Together these used 53 vCPU-minutes."]}}